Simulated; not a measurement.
{"material": "amorphous SiO₂/largely crystalline HfO₂ with an oxide layer of 75% V and 25% W", "family": "dipole layers between amorphous silica and largely crystalline hafnia", "design": {"dopant": "W", "codopant": "V", "share": 75}, "added_cations_1e14_per_cm2": {"V": 5.44, "W": 1.81}, "method": "Learned potentials made this structure. NEP89 quenched the two films, and PET-MAD relaxed them, and then, with every mass set to 25 u, melted the middle of the stack at 5000 K, held it at 3200 K for 4.5 ps, cooled it to 1400 K in 9 ps and then to 100 K, and relaxed it. r²SCAN at 500 eV (PAW, Γ point, dipole correction) then relaxed it for up to 12 steps, towards 0.12 eV/Å. Atoms tagged 0 stayed where the potentials put them, and those tagged 2 moved as one body. The undoped stacks' and crystalline oxides' values were calculated beforehand in the DFT code, with the same PAW files. A threshold shift is the vacuum step of a blank, which is the same stack with a layer of HfO₂, less this stack's.", "check_against_measurements": "This method missed its check: for six elements, differences between mean shifts were 0.32 V off, where 0.25 was allowed and predicting no change gives 0.44. That supports a large change's direction, and not its size. The other quantities are unchecked. No measured shift was compared for V. No measured shift was compared for W.", "limits": "There is no silicon channel, gate metal or fixed charge, and the layer was put at the interface by hand. The potentials have no explicit long-range electrostatics. PET-MAD's energies favour large dipoles more than r²SCAN's do, so it probably exaggerates differences between layers. The slab's free faces can set its gap. The melt's height is fixed by an assumed volume for each oxide, which the added thickness mostly repeats.", "note": "This is one small glass. Its step scatters from glass to glass by 0.6 to 1.2 V, depending on the layer, so only the mean of many is a prediction. A state's shares are as the DFT code divides it among the atoms, and another division would give other shares.", "zero_of_the_shifts": "The blank only adds HfO₂ to HfO₂, which should shift nothing, yet its vacuum step lies 0.26 ± 0.05 V from that of the stack with no layer, for an unknown cause. So the zero of these shifts is unsure by about that much, and those from the blank were mostly more negative than the measured ones. This layer's mean shift is negative from the blank and positive from the stack with no layer, so the calculation doesn't show which way it moves a threshold.", "threshold_shift_of_all_cells_V": {"mean": -0.19, "standard_error": 0.072, "cells": 119, "mean_from_the_stack_with_no_layer": 0.081}, "r2SCAN": {"vacuum_step_hafnia_less_silica_eV": -0.845, "slab_gap_eV": 1.29, "highest_filled_state_shares": {"O": 0.96, "Si": 0.0, "Hf": 0.04, "W": 0.0, "V": 0.0}, "lowest_empty_state_shares": {"O": 0.23, "Si": 0.0, "Hf": 0.01, "W": 0.01, "V": 0.75}, "threshold_shift_V": 0.111, "largest_force_left_eV_per_angstrom": 0.098, "dopants": {"V": {"effective_coordination_number": 3.98, "oxygen_bond_angstrom": 1.727, "share_of_its_oxygens_on_Si": 0.17, "share_of_its_oxygens_on_Hf": 0.52}, "W": {"effective_coordination_number": 4.34, "oxygen_bond_angstrom": 1.827, "share_of_its_oxygens_on_Si": 0.0, "share_of_its_oxygens_on_Hf": 0.7}}, "Si_O_Si_bridges": 46, "oxygens_on_one_Si": 4, "O_O_bonds": 0}, "structure_from_the_learned_potentials": {"cell_angstrom": [10.5, 10.5, 30.0], "elements": "O O Si O O O O O O O Si O O O Si Si O O Si Si O O Si Si O O Si O Si Si O Si Si Si Si Si O Si Si O Si O Si O O O O O Si O O O O O O Si O O O O O O O Si O O Si O O O O O O Hf Hf Hf O O O Hf O O O O O Hf O O O Hf Hf Hf O O O Hf O O O O O Hf O O O O O O O Hf O O O O Hf O Hf O O Hf Hf O O O Hf O O O O O Hf O Hf Hf Hf Hf O Hf O O O Hf O Hf O O O W O V O O V O O O O O O V O O O V O W O O O V O O V", "tags": "10100010110100101111011010000011100011111111101011110000100000100001011122112221211122111112122221211212212122121111121221112222222111121112222111111111111111111111111111111", "positions_angstrom": [[8.291, 8.782, 9.91], [10.096, 2.97, 6.01], [1.037, 9.572, 11.29], [10.276, 7.886, 8.133], [8.275, 9.634, 7.489], [0.673, 5.413, 7.251], [8.316, 4.681, 10.331], [6.567, 9.819, 5.344], [1.222, 6.314, 9.713], [1.122, 10.437, 12.668], [7.968, 6.648, 6.358], [6.874, 4.915, 12.848], [10.433, 0.871, 7.554], [6.603, 4.826, 8.351], [6.863, 6.49, 12.333], [10.237, 1.318, 5.999], [4.508, 3.478, 12.97], [6.94, 2.249, 12.515], [8.273, 1.491, 11.917], [2.515, 5.566, 10.375], [8.426, 7.992, 5.503], [3.238, 2.417, 11.009], [6.025, 3.592, 12.311], [3.906, 7.888, 7.909], [3.73, 6.617, 10.622], [9.047, 0.356, 5.375], [1.273, 0.52, 8.385], [5.052, 3.951, 6.529], [8.095, 9.594, 5.877], [8.754, 8.41, 8.441], [5.837, 3.85, 10.707], [3.771, 8.225, 10.761], [3.053, 2.8, 9.452], [2.573, 0.771, 5.845], [4.541, 2.48, 6.98], [5.128, 10.182, 6.01], [2.318, 8.63, 11.278], [0.146, 3.159, 12.588], [8.631, 8.877, 11.479], [8.034, 7.624, 12.308], [6.764, 4.968, 9.954], [4.824, 8.965, 11.776], [3.007, 3.396, 12.284], [2.87, 4.403, 9.308], [2.445, 4.861, 11.831], [2.347, 10.496, 7.281], [9.892, 9.062, 17.719], [4.578, 6.407, 7.76], [9.307, 3.45, 9.985], [0.103, 3.52, 10.978], [6.448, 6.373, 10.743], [8.55, 2.043, 10.39], [7.896, 7.128, 7.928], [5.435, 1.147, 6.692], [3.135, 2.264, 6.184], [9.962, 4.317, 6.972], [8.132, 10.364, 11.968], [4.354, 2.448, 8.586], [2.32, 7.533, 7.67], [6.473, 6.124, 6.001], [8.878, 5.3, 6.248], [1.109, 0.936, 5.164], [4.104, 8.726, 9.278], [0.96, 6.769, 8.145], [9.624, 3.639, 8.419], [4.681, 8.892, 6.895], [5.628, 5.337, 7.152], [1.796, 1.981, 8.882], [3.78, 10.468, 5.086], [10.223, 8.683, 11.55], [1.684, 2.839, 13.073], [0.968, 10.221, 9.774], [5.705, 5.669, 22.904], [6.96, 2.167, 24.485], [5.095, 2.145, 20.816], [1.266, 2.355, 20.926], [8.428, 5.671, 23.09], [5.706, 2.168, 22.903], [5.668, 0.418, 24.86], [5.021, 10.441, 16.743], [5.666, 7.424, 24.859], [3.106, 9.098, 19.446], [8.632, 6.312, 14.778], [5.333, 7.339, 18.853], [0.413, 3.92, 24.852], [9.544, 7.419, 23.378], [3.32, 4.924, 18.522], [1.994, 7.26, 17.406], [3.962, 1.641, 16.94], [1.597, 9.077, 18.09], [9.093, 9.342, 20.078], [6.962, 9.166, 24.485], [1.792, 6.884, 20.823], [3.18, 2.17, 23.099], [5.708, 9.164, 22.902], [9.543, 3.919, 23.377], [0.414, 0.419, 24.852], [8.473, 0.405, 18.775], [8.43, 9.168, 23.091], [1.848, 4.312, 20.942], [7.217, 8.836, 20.287], [4.292, 7.422, 23.39], [4.562, 0.258, 21.271], [8.11, 7.417, 24.908], [2.855, 3.919, 24.912], [4.19, 7.508, 21.27], [5.667, 3.922, 24.86], [1.633, 0.559, 17.726], [8.107, 3.919, 24.904], [1.705, 9.168, 24.485], [6.999, 2.01, 20.704], [0.413, 7.419, 24.852], [9.793, 1.573, 16.74], [5.379, 9.796, 14.592], [3.376, 5.643, 20.587], [1.934, 3.267, 17.153], [8.686, 2.13, 19.886], [0.456, 5.663, 22.896], [6.837, 1.243, 16.495], [1.706, 5.667, 24.484], [6.962, 5.669, 24.485], [9.551, 7.376, 21.164], [4.43, 4.022, 21.297], [6.861, 8.929, 16.776], [9.543, 0.42, 23.379], [3.178, 9.172, 23.099], [2.854, 0.42, 24.914], [3.179, 5.671, 23.098], [0.453, 2.167, 22.897], [8.109, 0.418, 24.907], [4.294, 0.42, 23.39], [9.455, 0.543, 21.149], [8.612, 10.254, 16.836], [2.125, 9.062, 21.152], [5.292, 9.063, 20.241], [4.294, 3.922, 23.388], [1.295, 8.634, 15.191], [1.429, 5.304, 17.282], [7.878, 3.646, 15.413], [0.455, 9.164, 22.897], [8.426, 2.168, 23.091], [1.707, 2.169, 24.484], [2.852, 7.419, 24.912], [0.113, 5.701, 20.741], [0.261, 5.525, 18.797], [9.746, 3.694, 21.11], [3.123, 2.341, 19.534], [6.027, 7.293, 17.208], [10.364, 4.803, 16.148], [9.177, 4.833, 14.925], [7.944, 3.152, 18.163], [10.017, 4.391, 13.42], [4.919, 8.611, 13.507], [7.131, 5.989, 17.171], [9.601, 1.908, 12.784], [5.86, 7.15, 13.444], [1.892, 0.538, 21.282], [9.512, 10.097, 14.947], [4.667, 7.001, 16.087], [7.008, 2.997, 16.754], [0.266, 2.287, 19.134], [1.334, 0.865, 15.181], [2.306, 6.047, 15.379], [2.719, 7.637, 15.644], [5.418, 3.694, 16.714], [3.93, 3.102, 18.037], [3.404, 9.222, 16.654], [5.43, 2.987, 18.991], [3.403, 8.093, 13.955], [0.758, 1.922, 17.46], [0.622, 9.099, 19.858], [5.358, 10.261, 18.619], [0.649, 10.152, 14.411]]}, "structure_after_r2SCAN": {"cell_angstrom": [10.5, 10.5, 30.0], "elements": "O O Si O O O O O O O Si O O O Si Si O O Si Si O O Si Si O O Si O Si Si O Si Si Si Si Si O Si Si O Si O Si O O O O O Si O O O O O O Si O O O O O O O Si O O Si O O O O O O Hf Hf Hf O O O Hf O O O O O Hf O O O Hf Hf Hf O O O Hf O O O O O Hf O O O O O O O Hf O O O O Hf O Hf O O Hf Hf O O O Hf O O O O O Hf O Hf Hf Hf Hf O Hf O O O Hf O Hf O O O W O V O O V O O O O O O V O O O V O W O O O V O O V", "tags": "10100010110100101111011010000011100011111111101011110000100000100001011122112221211122111112122221211212212122121111121221112222222111121112222111111111111111111111111111111", "positions_angstrom": [[8.306, 8.793, 9.908], [10.096, 2.97, 6.01], [1.042, 9.574, 11.27], [10.276, 7.886, 8.133], [8.275, 9.634, 7.489], [0.673, 5.413, 7.251], [8.308, 4.657, 10.338], [6.567, 9.819, 5.344], [1.222, 6.314, 9.713], [1.152, 10.483, 12.612], [7.968, 6.648, 6.358], [6.859, 4.905, 12.831], [10.433, 0.871, 7.554], [6.603, 4.826, 8.351], [6.866, 6.482, 12.322], [10.237, 1.318, 5.999], [4.503, 3.465, 12.966], [6.927, 2.239, 12.495], [8.268, 1.489, 11.908], [2.516, 5.567, 10.369], [8.426, 7.992, 5.503], [3.226, 2.422, 11.009], [6.012, 3.582, 12.3], [3.906, 7.888, 7.909], [3.734, 6.618, 10.607], [9.047, 0.356, 5.375], [1.273, 0.52, 8.385], [5.052, 3.951, 6.529], [8.095, 9.594, 5.877], [8.754, 8.41, 8.441], [5.821, 3.843, 10.698], [3.772, 8.226, 10.747], [3.052, 2.8, 9.451], [2.573, 0.771, 5.845], [4.541, 2.48, 6.98], [5.128, 10.182, 6.01], [2.32, 8.628, 11.26], [0.138, 3.163, 12.567], [8.636, 8.882, 11.477], [8.03, 7.622, 12.278], [6.76, 4.956, 9.954], [4.847, 8.962, 11.741], [3.0, 3.396, 12.287], [2.868, 4.402, 9.304], [2.455, 4.864, 11.825], [2.347, 10.496, 7.281], [9.904, 9.058, 17.56], [4.578, 6.407, 7.76], [9.304, 3.434, 9.978], [0.11, 3.504, 10.956], [6.448, 6.364, 10.733], [8.552, 2.028, 10.378], [7.896, 7.128, 7.928], [5.435, 1.147, 6.692], [3.135, 2.264, 6.184], [9.962, 4.317, 6.972], [8.13, 10.364, 11.968], [4.354, 2.448, 8.586], [2.32, 7.533, 7.67], [6.473, 6.124, 6.001], [8.878, 5.3, 6.248], [1.109, 0.936, 5.164], [4.103, 8.734, 9.269], [0.96, 6.769, 8.145], [9.624, 3.639, 8.419], [4.681, 8.892, 6.895], [5.628, 5.337, 7.152], [1.795, 1.978, 8.885], [3.78, 10.468, 5.086], [10.229, 8.695, 11.568], [1.668, 2.855, 13.071], [0.959, 10.206, 9.756], [5.65, 5.659, 22.81], [6.905, 2.157, 24.391], [5.049, 2.124, 20.725], [1.202, 2.35, 20.844], [8.374, 5.662, 22.997], [5.651, 2.158, 22.809], [5.613, 0.409, 24.766], [5.015, 10.479, 16.678], [5.612, 7.414, 24.766], [3.068, 9.106, 19.365], [8.551, 6.343, 14.638], [5.304, 7.376, 18.732], [0.358, 3.91, 24.758], [9.49, 7.41, 23.284], [3.284, 4.92, 18.448], [2.023, 7.259, 17.334], [3.948, 1.667, 16.841], [1.581, 9.085, 17.999], [9.058, 9.361, 20.012], [6.907, 9.156, 24.391], [1.744, 6.869, 20.724], [3.126, 2.16, 23.006], [5.654, 9.155, 22.808], [9.488, 3.91, 23.283], [0.359, 0.409, 24.759], [8.49, 0.406, 18.678], [8.375, 9.159, 22.998], [1.806, 4.289, 20.869], [7.185, 8.827, 20.159], [4.238, 7.412, 23.296], [4.505, 0.243, 21.178], [8.055, 7.408, 24.814], [2.8, 3.91, 24.818], [4.155, 7.492, 21.172], [5.612, 3.912, 24.766], [1.619, 0.57, 17.661], [8.053, 3.91, 24.81], [1.65, 9.159, 24.391], [6.943, 1.903, 20.589], [0.358, 7.41, 24.759], [9.792, 1.602, 16.622], [5.409, 9.827, 14.531], [3.328, 5.627, 20.532], [1.897, 3.285, 17.044], [8.628, 2.144, 19.802], [0.401, 5.654, 22.802], [6.819, 1.276, 16.409], [1.652, 5.658, 24.39], [6.907, 5.66, 24.391], [9.501, 7.367, 21.073], [4.386, 4.0, 21.212], [6.863, 8.961, 16.704], [9.488, 0.411, 23.285], [3.123, 9.162, 23.006], [2.799, 0.41, 24.821], [3.124, 5.661, 23.004], [0.398, 2.158, 22.804], [8.055, 0.408, 24.813], [4.239, 0.411, 23.297], [9.425, 0.559, 21.064], [8.634, 10.269, 16.74], [2.068, 9.07, 21.06], [5.256, 9.06, 20.162], [4.24, 3.912, 23.294], [1.32, 8.652, 15.131], [1.408, 5.324, 17.202], [7.876, 3.68, 15.35], [0.4, 9.155, 22.804], [8.371, 2.159, 22.997], [1.652, 2.159, 24.39], [2.798, 7.41, 24.819], [0.061, 5.708, 20.654], [0.24, 5.506, 18.709], [9.68, 3.679, 21.014], [3.093, 2.326, 19.426], [6.016, 7.329, 17.105], [10.324, 4.926, 16.057], [9.137, 4.884, 14.841], [7.89, 3.169, 18.104], [9.996, 4.415, 13.361], [4.944, 8.629, 13.471], [7.122, 6.027, 17.081], [9.589, 1.92, 12.775], [5.86, 7.15, 13.419], [1.847, 0.539, 21.183], [9.54, 10.119, 14.849], [4.662, 7.039, 15.959], [6.982, 3.02, 16.676], [0.225, 2.284, 19.032], [1.361, 0.882, 15.123], [2.317, 6.061, 15.297], [2.753, 7.643, 15.581], [5.405, 3.727, 16.639], [3.906, 3.112, 17.962], [3.416, 9.234, 16.59], [5.397, 3.02, 18.922], [3.408, 8.149, 13.892], [0.745, 1.932, 17.373], [0.576, 9.078, 19.75], [5.324, 10.294, 18.554], [0.682, 10.166, 14.349]]}, "run_times": ["melt and quench of 2 cells with the learned potential PET-MAD, 64 runs (173 atoms): 3,516 to 6,441 s each on 4 vCPUs (AMD EPYC).", "r²SCAN relaxation, 128 runs (173 atoms): 107 to 1,546 s each on 16 vCPUs (AMD EPYC, Intel Xeon).", "HSE06 single point, 4 runs (173 atoms): 647 to 3,188 s each on 16 vCPUs (AMD EPYC, Intel Xeon)."]}